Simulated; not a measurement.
{"formula": "NdRu2P2", "space_group": "I4/mmm", "property": "electric field gradients and quadrupole couplings", "method": {"name": "r²SCAN", "program": "our DFT code", "known_error": "In our tests on 74 crystals, 83 quadrupole couplings of various elements lay typically 10% from the measured ones, and within 25% four times in five, though small ones can be far off."}, "notes": ["The gradients are for atoms at rest. Vzz is the tensor's principal value of largest size. A coupling is the size of eQVzz/h, for the isotope's tabulated quadrupole moment Q (Stone, IAEA, INDC(NDS)-0833, 2021).", "In our tests on five metals of lanthanides with 4f in the core, each relaxed in both codes, our DFT code's and VASP's gradients at atoms other than the lanthanide and Pt differed by up to a quarter, and small ones and their asymmetries by more.", "Any hyperfine field from the 4f moments of Nd is left out.", "The remaining notes are on the crystal's structure and ground state.", "Nd is calculated as trivalent, with its 4f electrons held in the core, so their moment and levels are left out. Its PAW file is pslibrary's, regenerated with an added f projector that was set by agreement with VASP."], "caution": "Some of these results are doubtful; see the notes after them.", "values": {"sites": {"Nd": {"Vzz_1e21_V_per_m2": null}, "Ru": {"Vzz_1e21_V_per_m2": 2.29, "asymmetry": 0.0, "Vzz_axis": "along c", "isotope": "101Ru", "quadrupole_coupling_size_MHz": 25.5, "highest_NQR_line_MHz": 7.64}, "P": {"Vzz_1e21_V_per_m2": 2.35, "asymmetry": 0.0}}}, "structure": {"cell": {"a": 4.027, "c": 10.419}, "sites": [["Nd", "2a", 0, 0, 0], ["Ru", "4d", 0, 0.5, 0.25], ["P", "4e", 0, 0, 0.3611]], "relaxed_in": "r²SCAN", "starting_structure": "a calculated one from the Materials Project"}, "ground_state": {"method": "r²SCAN", "program": "our DFT code", "energy_above_hull_meV_per_atom": 0, "magnetic_order_without_4f_moments": "none"}, "notes_on_the_results": {"notes": ["In 10²¹ V/m², Vzz comes out as −4.2 (asymmetry 0.00) at Nd. That isn't given as a value, since the 4f electrons are frozen as a round shell, which leaves out their own gradient.", "By Löwdin's projections, Ru's d orbitals hold 7.52 electrons, and dxy + dx²−y² − (dxz + dyz)/2 − dz² is −0.18, with z along the axis of Vzz. These counts move charge from anions to cations, so they compare only between sites with like neighbours, and to about 0.03 electron. A positive imbalance makes Vzz more positive, but uneven p orbitals, which aren't counted, often outweigh it.", "At P, a coarser mesh of k-points may change the gradient by up to a quarter, or by 0.04 × 10²¹ V/m² where it is small."]}, "run_times": {"this_property": ["Our DFT code, r²SCAN single point with electric field gradients, 2 runs (5 atoms): 11 s (2,304 k-points) and 21 s (4,608 k-points) on 4 vCPUs (AMD EPYC).", "Our DFT code, r²SCAN single point (5 atoms, 1,125 k-points): 11 s on 4 vCPUs (AMD EPYC).", "Together these used 2.9 vCPU-minutes."]}}